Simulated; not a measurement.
{"material": "Pm-3n Mo₃Si(110) on Cmcm SrSn(010)", "family": "joints between two conductors", "design": {"substrate": "SrSn", "film": "Mo3Si", "fit": 1}, "method": "One abrupt interface between two stoichiometric slabs in vacuum, at 0 K, with the film strained to the substrate. Indices are on the axes of each space group's standard setting. Each crystal was relaxed beforehand in r²SCAN+rVV10 in VASP. The learned potential PET-MAD ranked its faces and endings, and with D3 chose the arrangement, and but for magnetic metals and some other magnets set the film's thinning and inner displacements and each slab's far face, which DFT holds as they are. r²SCAN+rVV10 in our DFT code (PAW, 480 eV, dipole correction) relaxed up to 6 Å on each side of the interface, and the same atoms of each slab alone, for up to three pairs of endings. The values are those of the pair with the highest work of separation less the cost of its two cuts, which is the potential's less what the bare slabs gain in DFT.", "check_against_measurements": {"summary": "The works were compared with published values for 30 pairs. The 6 pairs of solid elements, whose values rest on estimated surface energies, were 0.27 J/m² off (root mean square), but the 24 of a metal on a carbide, nitride or boride, mostly measured as liquid drops and then raised by 28% (the median by which the solid metals' calculated surface energies exceed their liquids' measured surface tensions), were 1.3 J/m² too high on average, and their differences hardly beat predicting none (1.15 against 1.26 J/m²). The work functions of 41 faces, nearly all of elements, were 0.31 eV off, and 0.11 eV too low on average. Works between other compounds, and the distance, are unchecked. About a fifth of the library was added after this comparison: most of its magnets, ordered alloys and semimetals, every crystal of over 24 atoms, and those with Pr, Nd or a noble gas.", "properties": {"work of separation": {"bar": "missed, with an error in a change of 1.18 J/m², against a bar of 0.45 and 1.44 for predicting no change", "least_change_taken_as_resolved": "1.45 J/m²"}, "contact potential": {"bar": "missed, with an error in a change of 0.41 eV, against a bar of 0.30 and 0.82 for predicting no change", "least_change_taken_as_resolved": "0.45 eV"}}}, "warnings": ["Nothing tests how far the two crystals would react in time, or whether this interface could be grown. Other faces, endings or oxygen contents can give very different values."], "caution": "Some of these results are doubtful; see the notes after them.", "substrate": {"formula": "SrSn", "space_group": "Cmcm", "lattice_lengths_A": [5.071, 12.067, 4.5], "face": "(010)", "cells_in_the_ending": 1, "outer_planes_before_relaxing": "Sr, Sn at 0.7 Å, Sn at 2.6 Å", "on_the_relaxed_bare_face": "each element's outermost atom lies at a depth of 0.0 Å for Sr and 0.5 Å for Sn", "bare_work_function_eV": 2.16}, "film": {"formula": "Mo3Si", "space_group": "Pm-3n", "lattice_lengths_A": [4.884, 4.884, 4.884], "face": "(110)", "cells_in_the_ending": 1, "outer_planes_before_relaxing": "Mo₂, Mo₂ at 0.9 Å, Mo₂ at 1.7 Å, Si₂ at 2.6 Å", "on_the_relaxed_bare_face": "each element's outermost atom lies at a depth of 0.0 Å for Mo and 2.5 Å for Si", "note": "The lattice lengths are the unstrained crystal's, and the bare levels the strained film's.", "bare_work_function_eV": 3.83}, "fit": "2 cells of Mo₃Si(110) on 3 of SrSn(010), with [001] along [100], in 68.4 Å² and 88 atoms; the film is strained by +3.8% and −2.3% in the plane and +0.2% along its normal", "values": {"work_of_separation_J_per_m2": 1.97, "shortest_distance_across_A": 2.82, "contact_potential_eV": 1.67}, "standard_errors": {}, "definitions": {"work_of_separation_J_per_m2": "The energy to part the interface into two relaxed slabs, with the film still strained.", "shortest_distance_across_A": "The shortest distance between an atom of the substrate and one of the film.", "contact_potential_eV": "The film's work function less the substrate's, on the bare faces that join."}, "search": ["the learned potential PET-MAD, with D3's dispersion, relaxed 30 placings of 3 pairs of endings, and has a work of separation of 1.97 J/m² for this one", "SrSn ends, before relaxing and in one cell of its face, in Sr, Sn at 0.7 Å, Sn at 2.6 Å", "Mo₃Si ends, before relaxing and in one cell of its face, in Mo₂, Mo₂ at 0.9 Å, Mo₂ at 1.7 Å, Si₂ at 2.6 Å"], "other_endings": ["in the same DFT with Mo₃Si ending in Si, Mo₂ at 0.9 Å, Mo₂ at 1.7 Å, Mo₂ at 2.6 Å (the cut goes through a plane of Si₂, and leaves it partly filled, with Si), which ranks 0.55 J/m² behind: contact potential +2.45 eV and work of separation 1.44 J/m², with a bare work function of 4.61 eV for Mo₃Si and Si–Sn nearest across (its joined cell's furthest atom, of Sn, moved 0.69 Å)", "in the same DFT with Mo₃Si ending in Si₂, Mo₂ at 0.9 Å, Mo₂ at 1.7 Å, Mo₂ at 2.6 Å, which ranks 0.82 J/m² behind: contact potential +2.51 eV and work of separation 1.23 J/m², with a bare work function of 4.67 eV for Mo₃Si and Si–Sr nearest across (its joined cell's furthest atom, of Sn, moved 0.76 Å)"], "bonding": "shortest distance across 2.82 Å (Mo–Sn, the film's atom first); contacts within 1.17 times their covalent radii and 0.7 Å of both atoms' shortest: Mo–Sn 13.1 per nm² at 2.82–3.28 Å, Mo–Sr 11.7 per nm² at 3.02–3.85 Å", "structure": {"cell_A": [[0.0, 5.071, 0.0], [-13.499, 0.0, 0.0], [0.0, 0.0, 38.4]], "symbols": "Sr Sn Sn Sr Sr Sn Sn Sr Sr Sn Sn Sr Sr Sn Sn Sr Sr Sn Sn Sr Sr Sn Sn Sr Si Si Mo Mo Mo Mo Mo Mo Si Si Mo Mo Mo Mo Mo Mo Si Si Mo Mo Mo Mo Mo Mo Si Si Mo Mo Mo Mo Mo Mo Si Si Mo Mo Mo Mo Mo Mo Si Si Mo Mo Mo Mo Mo Mo Si Si Mo Mo Mo Mo Mo Mo Si Si Mo Mo Mo Mo Mo Mo", "substrate_atoms": 24, "positions_from_the_learned_potential_A": [[-7.87, 2.54, 7.2], [-5.62, 0.0, 7.71], [-7.87, 0.0, 9.67], [-5.63, 2.54, 10.38], [-7.8, 0.01, 13.31], [-5.58, 2.54, 14.09], [-7.92, 2.58, 16.15], [-5.37, 5.0, 16.59], [-3.37, 2.54, 7.2], [-1.13, 0.0, 7.71], [-3.37, 0.0, 9.67], [-1.13, 2.54, 10.38], [-3.5, 0.0, 13.01], [-1.19, 2.49, 13.62], [-2.72, 2.39, 17.45], [-1.12, 5.0, 15.85], [-12.37, 2.54, 7.2], [-10.12, 0.0, 7.71], [-12.37, 0.0, 9.67], [-10.12, 2.54, 10.38], [-12.37, 5.05, 13.01], [-10.08, 2.52, 14.03], [-12.58, 2.5, 15.66], [-10.6, 0.0, 16.39], [-9.31, 2.31, 31.2], [-5.83, 4.85, 31.2], [-3.23, 4.85, 30.64], [-5.16, 2.31, 30.64], [-7.57, 3.58, 29.67], [-7.57, 1.05, 29.67], [-4.94, 4.85, 28.85], [-3.45, 2.31, 28.85], [-5.9, 2.32, 28.0], [-9.24, 4.85, 28.0], [-6.73, 4.85, 27.14], [-8.42, 2.31, 27.14], [-4.2, 3.58, 26.28], [-4.2, 1.05, 26.28], [-8.42, 4.85, 25.41], [-6.73, 2.32, 25.41], [-9.26, 2.31, 24.55], [-5.88, 4.85, 24.55], [-3.37, 4.85, 23.7], [-5.02, 2.31, 23.71], [-7.58, 3.58, 22.82], [-7.58, 1.04, 22.83], [-5.07, 4.85, 22.0], [-3.32, 2.32, 21.99], [-5.91, 2.31, 21.19], [-9.25, 4.83, 21.12], [-6.78, 4.84, 20.15], [-8.36, 2.28, 20.15], [-4.24, 3.59, 19.59], [-4.22, 1.06, 19.6], [-8.5, 4.7, 18.55], [-6.57, 2.36, 18.64], [-2.56, 2.31, 31.2], [-12.58, 4.85, 31.2], [-9.98, 4.85, 30.64], [-11.91, 2.31, 30.64], [-0.82, 3.58, 29.67], [-0.82, 1.05, 29.67], [-11.69, 4.85, 28.85], [-10.2, 2.31, 28.85], [-12.65, 2.32, 28.0], [-2.49, 4.85, 28.0], [-13.48, 4.85, 27.14], [-1.67, 2.31, 27.14], [-10.95, 3.58, 26.28], [-10.95, 1.05, 26.28], [-1.67, 4.85, 25.41], [-13.48, 2.32, 25.41], [-2.51, 2.31, 24.55], [-12.63, 4.85, 24.55], [-10.13, 4.85, 23.69], [-11.77, 2.31, 23.68], [-0.81, 3.58, 22.82], [-0.81, 1.05, 22.82], [-11.82, 4.84, 21.95], [-10.08, 2.31, 21.97], [-12.64, 2.33, 21.1], [-2.49, 4.85, 21.19], [-0.01, 4.87, 20.13], [-1.59, 2.33, 20.18], [-10.92, 3.57, 19.49], [-10.94, 1.03, 19.53], [-2.0, 4.9, 18.69], [-13.21, 2.37, 18.52]], "relaxed_positions_A": [[-7.87, 2.54, 7.2], [-5.62, 0.0, 7.71], [-7.87, 0.0, 9.67], [-5.63, 2.54, 10.38], [-7.79, -0.0, 13.34], [-5.62, 2.54, 14.05], [-7.92, 2.58, 16.19], [-5.33, 4.99, 16.58], [-3.37, 2.54, 7.2], [-1.13, 0.0, 7.71], [-3.37, 0.0, 9.67], [-1.13, 2.54, 10.38], [-3.48, 0.0, 13.05], [-1.12, 2.49, 13.57], [-2.65, 2.38, 17.5], [-1.04, 4.98, 15.84], [-12.37, 2.54, 7.2], [-10.12, 0.0, 7.71], [-12.37, 0.0, 9.67], [-10.12, 2.54, 10.38], [-12.3, 5.04, 13.03], [-10.03, 2.51, 14.05], [-12.55, 2.48, 15.63], [-10.59, -0.02, 16.39], [-9.33, 2.32, 31.22], [-5.85, 4.85, 31.22], [-3.25, 4.86, 30.66], [-5.18, 2.32, 30.66], [-7.59, 3.58, 29.69], [-7.59, 1.05, 29.69], [-4.96, 4.85, 28.87], [-3.47, 2.32, 28.87], [-5.92, 2.32, 28.02], [-9.26, 4.86, 28.02], [-6.74, 4.86, 27.16], [-8.44, 2.32, 27.16], [-4.21, 3.59, 26.3], [-4.21, 1.05, 26.3], [-8.43, 4.85, 25.43], [-6.75, 2.32, 25.44], [-9.28, 2.32, 24.57], [-5.9, 4.85, 24.57], [-3.39, 4.85, 23.72], [-5.04, 2.32, 23.73], [-7.6, 3.58, 22.86], [-7.6, 1.04, 22.86], [-5.11, 4.86, 22.02], [-3.32, 2.32, 22.01], [-5.94, 2.31, 21.22], [-9.25, 4.84, 21.15], [-6.77, 4.84, 20.14], [-8.38, 2.28, 20.17], [-4.25, 3.59, 19.64], [-4.24, 1.07, 19.64], [-8.51, 4.75, 18.57], [-6.6, 2.33, 18.67], [-2.58, 2.32, 31.22], [-12.6, 4.85, 31.22], [-10.0, 4.86, 30.66], [-11.93, 2.32, 30.66], [-0.84, 3.58, 29.69], [-0.84, 1.05, 29.69], [-11.71, 4.85, 28.87], [-10.22, 2.32, 28.87], [-12.67, 2.32, 28.02], [-2.51, 4.86, 28.02], [-13.49, 4.86, 27.16], [-1.69, 2.32, 27.16], [-10.96, 3.59, 26.3], [-10.96, 1.05, 26.3], [-1.68, 4.85, 25.43], [-13.5, 2.32, 25.44], [-2.53, 2.32, 24.57], [-12.65, 4.85, 24.57], [-10.15, 4.85, 23.71], [-11.79, 2.32, 23.7], [-0.83, 3.59, 22.85], [-0.83, 1.06, 22.86], [-11.86, 4.86, 21.96], [-10.07, 2.32, 21.99], [-12.65, 2.33, 21.14], [-2.47, 4.86, 21.2], [-0.01, 4.87, 20.07], [-1.59, 2.34, 20.21], [-10.92, 3.58, 19.55], [-10.94, 1.05, 19.57], [-2.09, 4.89, 18.66], [-13.2, 2.42, 18.56]], "largest_force_eV_per_A": 0.061}, "notes_on_the_results": {"warnings": ["The joined cell has rearranged, moving an atom of Sn in SrSn by 1.9 Å, and another search could end elsewhere.", "The crystals have begun to react or mix, and the values include that. These atoms have lost at least half of their shortest bonds to their own crystal, and are bonded to the other: 1 Sn of SrSn (from Sn to Mo)."]}, "run_times": ["structure search with the learned potential PET-MAD and D3 (88 atoms): 217 s on 16 vCPUs (AMD EPYC).", "r²SCAN+rVV10 relaxation of a slab in our DFT code, 7 runs (24 to 88 atoms): 27 to 303 s each on 16 vCPUs (AMD EPYC, Intel Xeon).", "r²SCAN+rVV10 single point of a slab in our DFT code, 6 runs (64 to 88 atoms): 67 to 238 s each on 16 vCPUs (AMD EPYC).", "r²SCAN+rVV10 single point of a slab in our DFT code (24 atoms): 48 s on 16 vCPUs (AMD EPYC)."]}